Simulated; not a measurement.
{"formula": "SrPtSb2", "space_group": "Cmcm", "property": "Bader charges", "method": {"name": "r²SCAN+rVV10, with Bader's analysis of the density", "program": "our DFT code", "known_error": "In our tests on over 100 crystals, our DFT code's and VASP's mean charges of an element differed by 0.01 e in the median, and by about 0.3 e at most, in perchlorates, where our DFT code's match a calculation with all the electrons."}, "notes": ["Sites are numbered by element in the order of the structure's list, and are given only where an element's atoms differ by 0.05 e or more.", "A Bader charge is not an oxidation state: in a salt it's usually smaller, and in an alloy it also counts how the atoms share the space.", "Our own script averages the atoms' charges, and gives any maximum of the density on a bond between two like atoms of a non-metal or metalloid to those atoms.", "Electrons between the atoms, as in an electride, count as an atom's unless the density has a maximum there.", "The values leave out spin–orbit coupling."], "values": {"mean_charges_e": {"Sr": 1.44, "Pt": -1.13, "Sb": -0.15}, "charges_of_unlike_sites_e": {"Sb1": -0.59, "Sb2": 0.28}, "mean_basin_volumes_Å3": {"Sr": 20.3, "Pt": 26.2, "Sb": 29.8}}, "structure": {"cell": {"a": 4.686, "b": 18.097, "c": 5.011}, "sites": [["Sr", "4c", 0, 0.1066, 0.25], ["Pt", "4c", 0, 0.3147, 0.25], ["Sb", "4c", 0, 0.4602, 0.25], ["Sb", "4c", 0, 0.745, 0.25]], "relaxed_in": "r²SCAN+rVV10", "starting_structure": "a calculated one, made by putting other elements into a structure from the Materials Project or the Crystallography Open Database and relaxing it with the learned potential PET-OMat"}, "ground_state": {"method": "r²SCAN+rVV10", "program": "our DFT code", "energy_above_hull_meV_per_atom": 54, "magnetic_order": "none"}, "run_times": {"this_property": ["Our DFT code, r²SCAN+rVV10 single point with Bader charges (8 atoms, 450 k-points): 16 s on 16 vCPUs (AMD EPYC)."]}}